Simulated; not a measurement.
{"material": "amorphous SiO₂/largely crystalline HfO₂ with an oxide layer of 75% Sc and 25% Ge", "family": "dipole layers between amorphous silica and largely crystalline hafnia", "design": {"dopant": "Ge", "codopant": "Sc", "share": 75}, "added_cations_1e14_per_cm2": {"Ge": 1.81, "Sc": 5.44}, "method": "Learned potentials made this structure. NEP89 quenched the two films, and PET-MAD relaxed them, and then, with every mass set to 25 u, melted the middle of the stack at 5000 K, held it at 3200 K for 4.5 ps, cooled it to 1400 K in 9 ps and then to 100 K, and relaxed it. r²SCAN at 500 eV (PAW, Γ point, dipole correction) then relaxed it for up to 12 steps, towards 0.12 eV/Å. Atoms tagged 0 stayed where the potentials put them, and those tagged 2 moved as one body. The undoped stacks' and crystalline oxides' values were calculated beforehand in the DFT code, with the same PAW files. A threshold shift is the vacuum step of a blank, which is the same stack with a layer of HfO₂, less this stack's.", "check_against_measurements": "This method missed its check: for six elements, differences between mean shifts were 0.32 V off, where 0.25 was allowed and predicting no change gives 0.44. That supports a large change's direction, and not its size. The other quantities are unchecked. No measured shift was compared for Ge. Measured with Sc alone, in other stacks: −0.05 V for a whole film of its oxide, with fixed charge taken out (Adachi et al., ECS Transactions 11(4), 157, 2007).", "limits": "There is no silicon channel, gate metal or fixed charge, and the layer was put at the interface by hand. The potentials have no explicit long-range electrostatics. PET-MAD's energies favour large dipoles more than r²SCAN's do, so it probably exaggerates differences between layers. The slab's free faces can set its gap. The melt's height is fixed by an assumed volume for each oxide, which the added thickness mostly repeats.", "note": "This is one small glass. Its step scatters from glass to glass by 0.6 to 1.2 V, depending on the layer, so only the mean of many is a prediction. A state's shares are as the DFT code divides it among the atoms, and another division would give other shares.", "zero_of_the_shifts": "The blank only adds HfO₂ to HfO₂, which should shift nothing, yet its vacuum step lies 0.26 ± 0.05 V from that of the stack with no layer, for an unknown cause. So the zero of these shifts is unsure by about that much, and those from the blank were mostly more negative than the measured ones. This layer's mean shift is negative from the blank and positive from the stack with no layer, so the calculation doesn't show which way it moves a threshold.", "threshold_shift_of_all_cells_V": {"mean": -0.05, "standard_error": 0.074, "cells": 128, "mean_from_the_stack_with_no_layer": 0.215}, "r2SCAN": {"vacuum_step_hafnia_less_silica_eV": -1.445, "slab_gap_eV": 4.187, "highest_filled_state_shares": {"O": 0.94, "Si": 0.01, "Hf": 0.0, "Sc": 0.05, "Ge": 0.0}, "lowest_empty_state_shares": {"O": 0.52, "Si": 0.03, "Hf": 0.09, "Sc": 0.07, "Ge": 0.29}, "threshold_shift_V": 0.438, "largest_force_left_eV_per_angstrom": 0.077, "dopants": {"Ge": {"effective_coordination_number": 3.94, "oxygen_bond_angstrom": 1.758, "share_of_its_oxygens_on_Si": 0.29, "share_of_its_oxygens_on_Hf": 0.43}, "Sc": {"effective_coordination_number": 4.6, "oxygen_bond_angstrom": 2.059, "share_of_its_oxygens_on_Si": 0.42, "share_of_its_oxygens_on_Hf": 0.69}}, "Si_O_Si_bridges": 41, "oxygens_on_one_Si": 14, "O_O_bonds": 0}, "structure_from_the_learned_potentials": {"cell_angstrom": [10.5, 10.5, 29.0], "elements": "O Si O Si O O O O O O Si O Si O O O O Si O Si O O O Si O O Si O O O O Si Si Si O O Si O Si O O O O O O O Si Si Si O Si O Si Si O Si O O O O Si O Si Si O O O O O O Si O O Hf O O Hf Hf Hf Hf O Hf O O Hf O Hf Hf Hf Hf O Hf O O O Hf O O Hf Hf O O O O O O O O O O O Hf Hf O O O O O Hf O Hf Hf O Hf Hf O O O Hf O O O O O O O Hf O O O O O O O O Sc Ge Sc O Sc O Ge O O Sc O O O O Sc O O Sc O O", "tags": "011100111010010010100100011001100000111000110001110100000111101111111011211212222112122221111221122112222122121211212221211211122221121111121211111111111111111111111", "positions_angstrom": [[3.092, 1.121, 7.727], [10.365, 9.974, 10.141], [5.541, 5.894, 9.667], [6.402, 8.964, 11.205], [2.183, 6.984, 5.935], [3.866, 6.94, 7.976], [2.101, 2.034, 9.915], [9.868, 8.533, 9.467], [3.629, 1.024, 12.151], [9.058, 6.115, 8.644], [3.91, 9.914, 12.55], [5.565, 9.463, 7.568], [1.804, 0.98, 8.692], [10.333, 6.092, 10.75], [3.583, 2.873, 5.912], [0.832, 9.074, 6.574], [1.317, 2.016, 12.552], [8.568, 6.41, 7.134], [2.616, 9.059, 12.794], [7.041, 9.083, 8.13], [3.903, 4.361, 8.209], [10.333, 9.698, 11.698], [1.005, 6.893, 8.247], [4.42, 4.039, 6.695], [9.868, 6.897, 6.245], [6.616, 7.437, 11.687], [7.534, 1.203, 12.088], [9.535, 0.22, 5.566], [8.294, 2.97, 8.195], [3.356, 3.446, 11.641], [4.831, 9.313, 11.358], [8.001, 0.454, 6.098], [0.483, 0.132, 6.3], [3.167, 1.306, 6.121], [6.786, 10.088, 5.361], [8.024, 4.979, 6.511], [3.577, 5.017, 11.808], [7.768, 5.189, 11.26], [9.395, 4.822, 11.345], [7.524, 7.674, 7.376], [7.779, 2.079, 5.92], [0.487, 0.898, 7.747], [6.948, 8.999, 9.698], [9.972, 4.511, 12.834], [7.997, 10.326, 7.628], [5.934, 3.531, 6.902], [3.774, 6.914, 6.331], [8.676, 2.304, 9.696], [7.285, 1.186, 14.926], [1.428, 10.161, 9.609], [7.532, 3.424, 6.844], [5.163, 5.267, 12.075], [3.947, 5.738, 9.083], [5.308, 9.598, 5.971], [4.627, 8.132, 5.62], [0.841, 7.464, 6.723], [4.285, 0.281, 5.554], [7.335, 1.986, 10.658], [7.226, 10.114, 11.983], [9.481, 0.854, 9.789], [2.508, 2.084, 11.492], [4.343, 5.45, 5.867], [10.256, 6.944, 9.356], [6.325, 5.929, 11.117], [9.548, 3.488, 10.4], [2.756, 5.517, 13.145], [10.293, 5.51, 16.196], [3.056, 5.746, 10.432], [7.328, 10.063, 15.145], [1.712, 0.873, 5.489], [9.257, 6.754, 16.341], [8.977, 1.53, 12.631], [3.736, 3.158, 21.633], [1.242, 8.597, 18.151], [5.035, 8.567, 19.778], [8.937, 8.404, 23.587], [1.849, 1.399, 16.957], [10.234, 3.153, 23.215], [2.322, 8.406, 22.114], [4.986, 3.154, 23.217], [6.457, 10.154, 21.825], [10.432, 1.713, 13.947], [0.233, 10.462, 17.547], [8.986, 6.653, 21.63], [9.325, 10.409, 19.475], [8.936, 1.406, 23.587], [10.233, 6.653, 23.215], [10.235, 10.153, 23.216], [7.571, 1.404, 22.112], [1.567, 5.135, 17.737], [5.456, 10.203, 17.911], [6.448, 1.559, 18.322], [0.542, 6.711, 18.519], [8.986, 10.152, 21.63], [3.688, 8.407, 23.591], [6.755, 4.796, 18.169], [3.434, 1.042, 15.803], [3.687, 4.91, 23.591], [2.321, 4.907, 22.116], [3.81, 6.842, 19.487], [7.932, 3.067, 18.003], [0.878, 4.904, 23.638], [3.687, 1.407, 23.59], [8.937, 4.905, 23.588], [1.208, 6.656, 21.826], [2.788, 6.948, 17.777], [8.987, 3.154, 21.629], [6.13, 8.403, 23.635], [5.991, 8.072, 16.505], [6.459, 3.153, 21.827], [10.353, 1.561, 19.533], [4.985, 10.153, 23.216], [3.849, 10.26, 19.505], [7.866, 8.21, 19.955], [6.129, 1.403, 23.638], [4.904, 6.601, 14.59], [1.208, 3.154, 21.828], [1.208, 10.156, 21.827], [7.572, 4.904, 22.112], [7.744, 1.353, 19.957], [2.32, 1.405, 22.116], [9.363, 6.672, 19.569], [10.328, 8.682, 19.612], [7.571, 8.404, 22.112], [6.527, 8.437, 18.477], [2.822, 5.013, 19.715], [5.663, 6.424, 18.73], [3.736, 10.155, 21.632], [4.984, 6.653, 23.216], [6.457, 6.653, 21.825], [3.737, 6.657, 21.631], [2.318, 3.127, 17.884], [10.467, 4.535, 19.031], [0.879, 8.404, 23.639], [8.312, 6.586, 17.759], [2.562, 1.321, 20.017], [9.231, 3.141, 19.555], [0.132, 10.337, 14.583], [8.757, 1.649, 15.349], [0.879, 1.403, 23.639], [10.037, 8.176, 16.568], [6.129, 4.903, 23.637], [6.409, 5.07, 16.265], [2.49, 8.45, 19.946], [5.373, 3.416, 18.419], [5.298, 9.938, 15.858], [3.732, 5.278, 14.678], [3.629, 2.981, 19.529], [0.89, 2.401, 15.575], [0.724, 8.927, 13.222], [6.051, 1.547, 15.96], [6.384, 6.631, 15.548], [6.62, 1.677, 13.458], [8.099, 6.891, 15.161], [0.655, 5.428, 14.215], [8.004, 10.117, 17.939], [5.047, 1.383, 19.707], [4.381, 3.709, 14.528], [7.946, 4.993, 19.951], [4.441, 1.834, 14.303], [4.739, 10.143, 13.944], [2.328, 5.266, 15.724], [9.282, 10.05, 16.135], [0.279, 7.191, 13.923], [2.708, 10.034, 17.841]]}, "structure_after_r2SCAN": {"cell_angstrom": [10.5, 10.5, 29.0], "elements": "O Si O Si O O O O O O Si O Si O O O O Si O Si O O O Si O O Si O O O O Si Si Si O O Si O Si O O O O O O O Si Si Si O Si O Si Si O Si O O O O Si O Si Si O O O O O O Si O O Hf O O Hf Hf Hf Hf O Hf O O Hf O Hf Hf Hf Hf O Hf O O O Hf O O Hf Hf O O O O O O O O O O O Hf Hf O O O O O Hf O Hf Hf O Hf Hf O O O Hf O O O O O O O Hf O O O O O O O O Sc Ge Sc O Sc O Ge O O Sc O O O O Sc O O Sc O O", "tags": "011100111010010010100100011001100000111000110001110100000111101111111011211212222112122221111221122112222122121211212221211211122221121111121211111111111111111111111", "positions_angstrom": [[3.092, 1.121, 7.727], [10.325, 10.021, 10.16], [5.507, 5.945, 9.681], [6.223, 9.019, 11.164], [2.183, 6.984, 5.935], [3.866, 6.94, 7.976], [2.006, 2.242, 9.73], [9.898, 8.562, 9.461], [3.448, 1.061, 11.733], [9.058, 6.115, 8.644], [3.722, 10.067, 12.393], [5.565, 9.463, 7.568], [1.804, 0.98, 8.692], [10.292, 6.098, 10.752], [3.583, 2.873, 5.912], [0.832, 9.074, 6.574], [1.122, 2.137, 12.277], [8.568, 6.41, 7.134], [2.427, 9.284, 12.827], [7.041, 9.083, 8.13], [3.903, 4.361, 8.209], [10.192, 9.774, 11.71], [1.005, 6.893, 8.247], [4.42, 4.039, 6.695], [9.868, 6.897, 6.245], [6.5, 7.518, 11.719], [7.296, 1.328, 11.931], [9.535, 0.22, 5.566], [8.294, 2.97, 8.195], [3.28, 3.477, 11.829], [4.628, 9.271, 11.288], [8.001, 0.454, 6.098], [0.483, 0.132, 6.3], [3.167, 1.306, 6.121], [6.786, 10.088, 5.361], [8.024, 4.979, 6.511], [3.485, 5.094, 11.8], [7.697, 5.276, 11.273], [9.303, 4.87, 11.303], [7.524, 7.674, 7.376], [7.779, 2.079, 5.92], [0.487, 0.898, 7.747], [6.895, 8.993, 9.701], [9.847, 4.488, 12.814], [7.997, 10.326, 7.628], [5.934, 3.531, 6.902], [3.774, 6.914, 6.331], [8.632, 2.315, 9.666], [7.065, 1.762, 14.662], [1.42, 10.254, 9.707], [7.532, 3.424, 6.844], [5.074, 5.322, 12.061], [3.947, 5.738, 9.083], [5.308, 9.598, 5.971], [4.627, 8.132, 5.62], [0.841, 7.464, 6.723], [4.285, 0.281, 5.554], [7.201, 2.027, 10.461], [6.922, 10.258, 11.924], [9.448, 0.886, 9.762], [2.365, 2.194, 11.305], [4.343, 5.45, 5.867], [10.252, 6.963, 9.355], [6.251, 6.008, 11.142], [9.452, 3.521, 10.402], [2.612, 5.758, 13.004], [10.056, 6.07, 16.013], [2.981, 5.679, 10.368], [7.137, 10.656, 14.908], [1.712, 0.873, 5.489], [9.088, 7.387, 16.007], [8.748, 1.589, 12.48], [3.472, 3.848, 21.294], [1.011, 9.276, 17.832], [4.788, 9.235, 19.455], [8.673, 9.095, 23.248], [1.574, 2.044, 16.488], [9.97, 3.844, 22.877], [2.058, 9.096, 21.776], [4.722, 3.844, 22.878], [6.193, 10.844, 21.486], [10.177, 2.357, 13.618], [-0.023, 11.153, 17.284], [8.722, 7.343, 21.291], [9.079, 11.086, 19.152], [8.672, 2.097, 23.248], [9.969, 7.343, 22.876], [9.971, 10.843, 22.877], [7.306, 2.094, 21.773], [1.348, 5.791, 17.52], [5.224, 10.857, 17.624], [6.197, 2.24, 17.979], [0.315, 7.397, 18.195], [8.722, 10.843, 21.291], [3.424, 9.097, 23.252], [6.51, 5.458, 17.837], [3.161, 1.644, 15.35], [3.423, 5.601, 23.253], [2.057, 5.597, 21.777], [3.585, 7.537, 19.156], [7.687, 3.737, 17.664], [0.614, 5.594, 23.299], [3.423, 2.097, 23.251], [8.673, 5.596, 23.249], [0.944, 7.346, 21.488], [2.565, 7.656, 17.465], [8.723, 3.844, 21.29], [5.866, 9.093, 23.297], [5.762, 8.7, 16.178], [6.195, 3.844, 21.488], [10.085, 2.252, 19.265], [4.721, 10.843, 22.878], [3.593, 10.937, 19.162], [7.613, 8.898, 19.638], [5.865, 2.094, 23.299], [4.694, 7.145, 14.283], [0.944, 3.844, 21.489], [0.944, 10.846, 21.488], [7.308, 5.594, 21.773], [7.476, 2.035, 19.617], [2.056, 2.096, 21.777], [9.136, 7.344, 19.242], [10.07, 9.346, 19.275], [7.306, 9.095, 21.774], [6.296, 9.099, 18.158], [2.574, 5.683, 19.356], [5.418, 7.087, 18.391], [3.472, 10.845, 21.293], [4.72, 7.343, 22.877], [6.193, 7.344, 21.486], [3.473, 7.347, 21.293], [2.034, 3.706, 17.536], [10.226, 5.248, 18.829], [0.615, 9.094, 23.301], [8.118, 7.309, 17.426], [2.308, 1.984, 19.696], [8.972, 3.824, 19.232], [0.057, 11.016, 14.486], [8.52, 2.292, 15.063], [0.615, 2.094, 23.301], [9.904, 8.807, 16.164], [5.865, 5.593, 23.299], [6.254, 5.737, 15.929], [2.241, 9.15, 19.611], [5.12, 4.099, 18.069], [5.035, 10.562, 15.594], [3.604, 5.771, 14.542], [3.362, 3.632, 19.174], [0.692, 3.223, 15.146], [0.551, 9.292, 13.347], [5.825, 2.134, 15.672], [6.206, 7.292, 15.2], [6.381, 2.092, 13.15], [7.926, 7.547, 14.829], [0.512, 5.692, 14.163], [7.772, 10.756, 17.624], [4.777, 2.073, 19.35], [4.252, 4.192, 14.508], [7.677, 5.674, 19.613], [4.206, 2.4, 13.868], [4.568, 10.547, 13.699], [2.187, 5.85, 15.564], [9.065, 10.699, 15.852], [0.108, 7.44, 13.752], [2.484, 10.711, 17.467]]}, "run_times": ["melt and quench of 2 cells with the learned potential PET-MAD, 64 runs (165 atoms): 1,991 to 5,880 s each on 4 vCPUs (AMD EPYC, Intel Xeon).", "r²SCAN relaxation, 128 runs (165 atoms): 129 to 1,307 s each on 16 vCPUs (AMD EPYC, Intel Xeon).", "HSE06 single point, 4 runs (165 atoms): 437 to 1,139 s each on 16 vCPUs (AMD EPYC, Intel Xeon)."]}